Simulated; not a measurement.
{"formula": "K2Sm2PaSe6", "space_group": "C2/m", "property": "orbital make-up of the electronic states", "method": {"name": "r²SCAN+rVV10, with Löwdin's projections of the states", "program": "our DFT code", "known_error": "In our tests on 61 crystals, our DFT code and VASP agreed within 0.05 eV on a centre and 1 point on a share nine times in ten, but another choice of orbitals often changes a share by 10 to 60% of itself, and typically moves a centre by 0.1 eV, or by 0.3 for an early metal's d and 0.7 for a metal's p."}, "notes": ["Our DFT code projects the states on free atoms' orbitals, made orthogonal by Löwdin's method, and our own script averages over energy, so counts and shares are approximate.", "A shell's centre is the mean energy of the middle 80% of its filled states, over all its element's atoms, and its marks are the means around their 10% and 90% points. Its count includes its share of the bonds, so a formally empty shell has one too.", "Energies are from the valence-band top, and states are counted down to −12 eV, or −17 for K 3p, Sm 5d, Pa 6d and Se 4p. A shell may have gaps between its marks, so its centre is a mean and needn't be a level. Weight in a distant band can pull a mark far out, and the centre too.", "In reality the 5f states of Pa are much changed by spin–orbit coupling and by correlation, which are left out, so their figures are only a rough guide.", "The shares of the highest filled and the lowest empty state are means over any states that are degenerate with them. Those within 0.3 eV can differ, since a flatter band nearby can outweigh that state.", "The rest of the states lies in shells that aren't named, such as most elements' outer s, or in no orbital, as between the atoms. Most metals' empty p shells aren't projected on, so their neighbours' counts and shares take in part of that weight.", "The d shells of Sm and Pa are wide enough to take in part of the neighbours' states, so their weight in the filled states can be too high.", "These states are calculated without spin–orbit coupling, which would split Se 4p.", "The remaining notes are on the crystal's structure and ground state.", "Few compounds of Pa have been made, so a missing competing phase is likelier than usual.", "Sm is calculated as trivalent, with its 4f electrons held in the core, so their moment and levels are left out. Its PAW file is pslibrary's, regenerated with an added f projector that was set by agreement with VASP.", "Sm's empty 4f level may really lie below the conduction band, and narrow the gap.", "A partly filled 5f shell has several states in r²SCAN, and a calculation can end in one that is up to 0.1 eV per atom above the lowest, with another gap and another ranking of the magnetic orders.", "r²SCAN puts the filled 5f levels of protactinium too high and the empty ones too low, so the real gap may be much wider than r²SCAN's.", "The ground state's values with spin–orbit coupling are our DFT code's without it, plus the changes that VASP finds in r²SCAN, since our DFT code can't add it with our PAW files that hold 4f electrons in the core.", "r²SCAN+rVV10 can choose the wrong magnetic order, or give one to a crystal that really has none."], "caution": "The crystal's structure or ground state is in some doubt; see the notes after the results.", "structure": {"cell": {"a": 7.315, "b": 12.631, "c": 8.038, "beta": 107.85}, "sites": [["K", "4g", 0, 0.1685, 0], ["Sm", "4h", 0, 0.3338, 0.5], ["Pa", "2c", 0, 0, 0.5], ["Se", "4i", 0.2566, 0, 0.2927], ["Se", "8j", 0.2335, 0.164, 0.7075]], "relaxed_in": "r²SCAN+rVV10", "starting_structure": "a calculated one from the Alexandria database"}, "values": {"filled_shells": {"K 3p": {"electrons_per_atom": 6.0, "centre_eV": -14.61, "lower_mark_eV": -14.7, "upper_mark_eV": -14.4}, "Sm 5d": {"electrons_per_atom": 1.8, "centre_eV": null, "lower_mark_eV": null, "upper_mark_eV": -2.6}, "Pa 6d": {"electrons_per_atom": 2.4, "centre_eV": null, "lower_mark_eV": null, "upper_mark_eV": -2.9}, "Pa 5f": {"electrons_per_atom": 1.8, "centre_eV": -1.05, "lower_mark_eV": -2.9, "upper_mark_eV": 0.0}, "Se 4p": {"electrons_per_atom": 4.7, "centre_eV": -3.03, "lower_mark_eV": -4.1, "upper_mark_eV": -2.1}}, "shares_within_0.3_eV_of_the_valence_band_top_percent": {"Pa 5f": 97, "Sm 5d": 2, "Se 4p": 1, "the rest": 1}, "shares_within_0.3_eV_of_the_conduction_band_bottom_percent": {"Pa 5f": 45, "Sm 5d": 34, "Pa 6d": 8, "Se 4p": 7, "the rest": 6}, "shares_of_the_highest_filled_state_percent": {"Pa 5f": 100}, "shares_of_the_lowest_empty_state_percent": {"Sm 5d": 53, "Pa 6d": 23, "Se 4p": 12, "the rest": 11}, "other_spins_edge_below_the_valence_band_top_eV": 1.75, "other_spins_edge_above_the_conduction_band_bottom_eV": 0.09, "top_and_bottom_have_opposite_spins": false}, "ground_state": {"method": "r²SCAN+rVV10", "program": "our DFT code", "energy_above_hull_meV_per_atom": 17, "magnetic_order_without_4f_moments": "ferromagnetic", "kind_of_order_is_decided_in_this_method": false}, "notes_on_the_results": {"notes": ["Part of Sm 5d lies far down, among the s bands, which pull its lower mark down to −11.3 eV, and can pull its centre too, which comes out at −3.95 eV, so neither is given as a value.", "Part of Pa 6d lies far down, among the s bands, which pull its lower mark down to −13.1 eV, and can pull its centre too, which comes out at −4.79 eV, so neither is given as a value.", "The highest energy at which K 3p holds most of the states is −14.51 eV, and the next band begins 0.80 eV above that.", "The remaining notes are on the crystal's structure and ground state.", "The ground state's moments on protactinium are the spins alone, without the orbital moments that spin–orbit coupling brings. The real moments on protactinium, and their order, may be quite different, or they may vanish.", "The magnetic order is undecided, since the lowest states are too close to rank with confidence."]}, "run_times": {"this_property": ["Our DFT code, r²SCAN+rVV10 single point with density of states (11 atoms, 100 k-points, 648-point k-mesh for the density of states, spin-polarised): 65 s on 16 vCPUs (AMD EPYC)."]}}